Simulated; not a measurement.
{"formula": "Pt2SbS6", "space_group": "C2/m", "property": "plasma frequency and Fermi velocity", "method": {"name": "r²SCAN+rVV10", "program": "The DFT code and BoltzTraP2 26.3.1", "known_error": "In our tests on 28 metals, its plasma frequencies missed the measured ones by 13% in the median and were mostly too high, most of all in the magnets Fe and FeSn, at 1.7 and 2.6 times the measured."}, "notes": ["BoltzTraP2 interpolated the bands from 841 irreducible k-points. The sums over the Fermi surface are at 300 K, without spin–orbit coupling. The plasma frequency is Drude's, unscreened. All electrons are taken to have one mean free path λ, which isn't calculated. Correlations that make electrons heavier are left out."], "values": {"plasma_frequency_eV": 1.26, "rms_fermi_velocity_1e5_m_per_s": 2.1, "resistivity_times_mean_free_path_1e-16_ohm_m2": 67.5, "lowest_plasma_frequency_eV": 0.67, "highest_plasma_frequency_eV": 1.83, "resistivity_times_mean_free_path_along_best_axis_1e-16_ohm_m2": 33.0, "resistivity_times_mean_free_path_along_worst_axis_1e-16_ohm_m2": 209}, "structure": {"cell": {"a": 11.386, "b": 3.563, "c": 10.064, "beta": 113.82}, "sites": [["Pt", "4i", 0.3299, 0, 0.6618], ["Sb", "2a", 0, 0, 0], ["S", "4i", 0.0153, 0, 0.2683], ["S", "4i", 0.3225, 0, 0.4224], ["S", "4i", 0.3174, 0, 0.8939]], "relaxed_in": "r²SCAN+rVV10", "starting_structure": "a calculated one from the Alexandria database"}, "ground_state": {"method": "r²SCAN+rVV10", "program": "dft", "energy_above_hull_meV_per_atom": 50, "magnetic_order": "none"}, "notes_on_the_results": {"notes": ["The plasma frequency is 1.83 eV along b, 0.98 along c and 0.67 normal to the bc plane, with a root mean square of 1.26. On their own k-mesh, these sums have 0.29 states per eV and atom at the Fermi level.", "The resistivity times λ is 33.0 × 10⁻¹⁶ Ω m² along b, 107 along c and 209 normal to the bc plane, with a harmonic mean of 67.5."]}, "run_times": {"this_property": ["r²SCAN+rVV10 single point with band energies, 5 runs (9 atoms, 288 k-points): from 10 s (bands at 125 k-points) to 19 s (bands at 841 k-points) on 16 vCPUs (AMD EPYC), summing to 65 s.", "BoltzTraP2, band interpolation and Boltzmann transport, 3 runs (9 atoms, 3 bands): from 3 s (125 irreducible k-points) to 5 s (841 irreducible k-points) on 4 vCPUs (AMD EPYC), summing to 11 s.", "Together these used 18 vCPU-minutes."]}}